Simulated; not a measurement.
{"formula": "C18H15NO6", "space_group": "P-1", "property": "effective masses", "method": {"name": "r²SCAN+rVV10 without spin–orbit coupling or phonons, as the bare bands' conductivity masses, averaged over each edge's carriers at 300 K", "program": "The DFT code and BoltzTraP2 26.3.1"}, "notes": ["A carrier's mass is the harmonic mean over directions.", "The distance to the next band is the least at one k-point, among the states within 0.1 eV of the edge.", "A density-of-states mass gives the effective density of states at 300 K, and can lie under the conductivity mass where a band isn't parabolic.", "Values are capped at 50 mₑ. A heavier mass is only rough, and the interpolation's noise can make it far too light.", "Coordinates of k are in the reciprocal axes of the conventional cell.", "The remaining notes are on the crystal's structure and ground state.", "In a crystal of molecules, the gap in r²SCAN+rVV10 was typically 35 to 45% narrower than by G₀W₀ in our tests."], "caution": "Some of these results are doubtful; see the notes after them.", "structure": {"cell": {"a": 8.084, "b": 8.419, "c": 12.417, "alpha": 90.38, "beta": 77, "gamma": 62.9}, "sites": [["C", "2i", 0.022, 0.2775, 0.4601], ["C", "2i", 0.0655, 0.3427, 0.3607], ["C", "2i", 0.0914, 0.9287, 0.2377], ["C", "2i", 0.1065, 0.3112, 0.9056], ["C", "2i", 0.1161, 0.1459, 0.633], ["C", "2i", 0.1342, 0.7303, 0.9673], ["C", "2i", 0.1494, 0.2227, 0.528], ["C", "2i", 0.2364, 0.3521, 0.3278], ["C", "2i", 0.3009, 0.8654, 0.2003], ["C", "2i", 0.3196, 0.2342, 0.497], ["C", "2i", 0.3158, 0.2453, 0.8679], ["C", "2i", 0.3601, 0.2976, 0.3974], ["C", "2i", 0.3995, 0.9293, 0.0989], ["C", "2i", 0.416, 0.3085, 0.7684], ["C", "2i", 0.4261, 0.8908, 0.2715], ["C", "2i", 0.4419, 0.2692, 0.9417], ["C", "2i", 0.4602, 0.666, 0.1592], ["C", "2i", 0.4761, 0.0452, 0.8296], ["H", "2i", 0.0093, 0.0749, 0.2593], ["H", "2i", 0.0332, 0.6134, 0.6922], ["H", "2i", 0.0358, 0.8899, 0.1756], ["H", "2i", 0.1099, 0.7322, 0.5159], ["H", "2i", 0.1458, 0.8465, 0.9367], ["H", "2i", 0.1735, 0.6299, 0.8975], ["H", "2i", 0.2259, 0.6717, 0.0236], ["H", "2i", 0.2717, 0.4017, 0.2504], ["H", "2i", 0.322, 0.0243, 0.047], ["H", "2i", 0.3417, 0.4043, 0.7156], ["H", "2i", 0.3717, 0.9553, 0.357], ["H", "2i", 0.3824, 0.3339, 0.0275], ["H", "2i", 0.419, 0.1917, 0.5491], ["H", "2i", 0.4351, 0.55, 0.1544], ["H", "2i", 0.4453, 0.9325, 0.8264], ["O", "2i", 0.0152, 0.5561, 0.1212], ["O", "2i", 0.0564, 0.8474, 0.338], ["O", "2i", 0.0647, 0.2057, 0.976], ["O", "2i", 0.2354, 0.0825, 0.6862], ["O", "2i", 0.3713, 0.708, 0.5643], ["O", "2i", 0.3973, 0.6882, 0.734], ["N", "2i", 0.4569, 0.6986, 0.636]], "relaxed_in": "r²SCAN+rVV10", "starting_structure": "a measured one from the Crystallography Open Database"}, "values": {"electron_mass_mₑ": 6.4, "electron_masses_by_direction_mₑ": {"at 9° from a": 2.5, "at 11° from the normal to the ac plane": 13, "normal to the ab plane": "over 50"}, "electron_density_of_states_mass_mₑ": 6.5, "effective_density_of_conduction_states_at_300_K_per_cm3": 4.1e+20, "conduction_bottom_at": "zone-boundary point k = (0.5, 0, 0)", "distance_to_the_next_conduction_band_eV": 0.02, "hole_mass_mₑ": 43, "hole_masses_by_direction_mₑ": {"at 4° from [1−10]": 18, "at 14° from [110]": "over 50", "at 11° from c": "over 50"}, "hole_density_of_states_mass_mₑ": 15, "effective_density_of_valence_states_at_300_K_per_cm3": 1.4e+21, "valence_top_at": "zone-boundary point k = (0, 0, 0.5)", "distance_to_the_next_valence_band_eV": 0.01}, "ground_state": {"method": "r²SCAN+rVV10", "program": "dft", "energy_above_hull_meV_per_atom": 431, "magnetic_order": "none"}, "notes_on_the_results": {"notes": ["Electrons, whose edge lies at the zone-boundary point k = (0.5, 0, 0): 2.55 mₑ at 9° from a, 12.7 at 11° from the normal to the ac plane and 9800 normal to the ab plane, with a harmonic mean of 6.38. Their density-of-states mass, with all bands and valleys, is 6.48 mₑ. At the edge's own wavevector, the next band lies 0.15 eV higher. Among the states within 0.1 eV of the edge, that vertical distance falls to about 0.02 eV.", "Holes, whose edge lies at the zone-boundary point k = (0, 0, 0.5): 18.4 mₑ at 4° from [1−10], 97 at 14° from [110] and 170 at 11° from c, with a harmonic mean of 42.5. Their density-of-states mass, with all bands and valleys, is 14.7 mₑ. At the edge's own wavevector, the next band lies 0.12 eV lower. Among the states within 0.1 eV of the edge, that vertical distance falls to about 0.01 eV.", "HSE06 puts the valence top at zone-boundary point k = (0.5, 0, 0), so the holes' masses may differ from these.", "The remaining notes are on the crystal's structure and ground state.", "Its volume ends 5% smaller than in the measured structure from which it began. The calculation leaves out thermal and zero-point expansion."], "on_the_method": {"known_error": "We have no test on crystals of molecules or on bands as narrow as its electrons' and holes', whose masses depend strongly on the functional, and whose real carriers often hop as small polarons."}}, "run_times": {"this_property": ["r²SCAN+rVV10 single point with band energies, 4 runs (80 atoms, 18 k-points): from 33 s (bands at 38 k-points) to 2.4 min (bands at 320 k-points) on 16 vCPUs, summing to 5.5 min.", "BoltzTraP2, band interpolation and Boltzmann transport (80 atoms, 10 bands, 280 irreducible k-points): 3 s on 4 vCPUs (AMD EPYC).", "Together these used 87 vCPU-minutes."]}}